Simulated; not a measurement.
{"formula": "Sc4HfAu5", "space_group": "P4/mmm", "property": "orbital make-up of the electronic states", "method": {"name": "r²SCAN, with Löwdin's projections of the states", "program": "our DFT code", "known_error": "In our tests on 61 crystals, our DFT code and VASP agreed within 0.05 eV on a centre and 1 point on a share nine times in ten, but another choice of orbitals often changes a share by 10 to 60% of itself, and typically moves a centre by 0.1 eV, or by 0.3 for an early metal's d and 0.7 for a metal's p."}, "notes": ["Our DFT code projects the states on free atoms' orbitals, made orthogonal by Löwdin's method, and our own script averages over energy, so counts and shares are approximate.", "A shell's centre is the mean energy of the middle 80% of its filled states, over all its element's atoms, and its marks are the means around their 10% and 90% points. Its count includes its share of the bonds, so a formally empty shell has one too.", "Energies are from the Fermi level, and states are counted down to −12 eV, or −17 for Sc 3d and Hf 5d. A shell may have gaps between its marks, so its centre is a mean and needn't be a level. Weight in a distant band can pull a mark far out, and the centre too.", "Densities of states are of both spins, and are converged to about 5%, except beside narrow peaks and in dips. Those at the Fermi level are averaged over about 0.1 eV, so beside a steep edge they take in its tail.", "The rest of the states lies in shells that aren't named, such as most elements' outer s, or in no orbital, as between the atoms. Most metals' empty p shells aren't projected on, so their neighbours' counts and shares take in part of that weight.", "The d shell of Sc is wide enough to take in part of the neighbours' states, so its weight in the filled states and at the Fermi level can be too high.", "These states are calculated without spin–orbit coupling, which would split Au 5d and Hf 5d."], "caution": "The crystal's structure or ground state is in some doubt; see the notes after the results.", "values": {"filled_shells": {"Sc 3d": {"electrons_per_atom": 1.9, "centre_eV": -2.47, "lower_mark_eV": -5.9, "upper_mark_eV": -0.3}, "Hf 5d": {"electrons_per_atom": 3.1, "centre_eV": -2.67, "lower_mark_eV": -6.2, "upper_mark_eV": -0.3}, "Au 5d": {"electrons_per_atom": 9.6, "centre_eV": -5.27, "lower_mark_eV": -6.1, "upper_mark_eV": -4.1}}, "states_at_the_fermi_level_per_eV_per_atom": 0.64, "mean_states_per_eV_per_atom_in_ranges_from_the_fermi_level": {"−1.5 to 0 eV": 0.58, "−0.3 to 0 eV": 0.63, "0 to 0.3 eV": 0.75, "0 to 1.5 eV": 1.08}, "shares_at_the_fermi_level_percent": {"Sc 3d": 48, "Hf 5d": 19, "Au 5d": 8, "the rest": 25}, "states_at_the_fermi_level_per_eV_per_atom_of_its_element": {"Sc 3d": 0.78, "Hf 5d": 1.2, "Au 5d": 0.1}}, "structure": {"cell": {"a": 3.368, "c": 17.083}, "sites": [["Sc", "2g", 0, 0, 0.2013], ["Sc", "2g", 0, 0, 0.4004], ["Hf", "1a", 0, 0, 0], ["Au", "1d", 0.5, 0.5, 0.5], ["Au", "2h", 0.5, 0.5, 0.1008], ["Au", "2h", 0.5, 0.5, 0.3008]], "relaxed_in": "r²SCAN", "starting_structure": "a calculated one from the Alexandria database"}, "ground_state": {"method": "r²SCAN", "program": "our DFT code", "energy_above_hull_meV_per_atom": 36, "magnetic_order": "ferromagnetic", "kind_of_order_is_decided_in_this_method": false}, "notes_on_the_results": {"notes": ["Within 1.5 eV of the Fermi level the density of states, per eV and atom and averaged over about 0.1 eV, is highest (1.51) at +0.65 eV. Within 1.5 eV of the Fermi level it is lowest (0.42) at the lower end of that range.", "The remaining notes are on the crystal's structure and ground state.", "The magnetic order is undecided, since the lowest states are too close to rank with confidence. DFT often gives a metal weak moments that the real one lacks, so this one's may not be real."]}, "run_times": {"this_property": ["Our DFT code, r²SCAN single point with density of states, 2 runs (10 atoms, 1,600-point k-mesh for the density of states, spin-polarised): 53 s (363 k-points) and 2.0 min (1,024 k-points) on 16 vCPUs (AMD EPYC)."]}}